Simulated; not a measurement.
{"formula": "LiBrO4·H2O", "space_group": "C2/c", "property": "infrared spectrum", "method": {"name": "r²SCAN, from the harmonic vibrations at Γ and the Born charges", "program": "dft", "known_error": "In our tests of r²SCAN on 200 measured infrared and Raman lines of 41 crystals, half of the frequencies were within 1.6% and nine in ten within 7%, soft ones worst, but no intensity was compared with a measurement."}, "notes": ["By symmetry, the optical modes are 25Ag + 26Bg, seen in Raman spectra alone; and 27Au + 27Bu, seen in infrared spectra alone.", "Only a few kinds of bond are examined in naming a mode's motion, so it may also stretch others.", "The lines are at their harmonic, transverse frequencies. Stability away from Γ wasn't calculated. Intensities are areas, averaged over directions and for a mole of the formula as it's written. A relative one has the largest as 100, and is null where symmetry forbids the line. Brackets give the direction of the field that is absorbed. Only the main shares of the kinetic energy are given.", "Harmonic stretches of bonds to H lie several per cent above the real ones.", "The remaining notes are on the crystal's structure and ground state.", "The gap in r²SCAN is typically 20 to 30% too narrow, by our tests."], "caution": "Some of these results are doubtful; see the notes after them.", "structure": {"cell": {"a": 14.497, "b": 5.511, "c": 10.567, "beta": 111.68}, "sites": [["Li", "4c", 0.25, 0.25, 0], ["Li", "4e", 0, 0.5739, 0.25], ["H", "8f", 0.096, 0.4417, 1.0119], ["H", "8f", 0.1413, 0.3743, 0.441], ["Br", "8f", 0.1312, 0.058, 0.2123], ["O", "8f", 0.0634, 0.179, 0.6521], ["O", "8f", 0.0645, 0.3008, 0.158], ["O", "8f", 0.1209, 0.4572, 0.9386], ["O", "8f", 0.1715, 0.0557, 0.3779], ["O", "8f", 0.2239, 0.0621, 0.1619]], "relaxed_in": "r²SCAN", "starting_structure": "a measured one from the Crystallography Open Database"}, "values": {"infrared_active_lines": 54, "strongest_line_cm-1": 3654, "its_intensity_km_per_mol": 534, "total_intensity_km_per_mol": 4301, "highest_polar_longitudinal_frequency_cm-1": 3679, "lines": [{"frequency_cm-1": 43, "symmetry": "Bg", "relative_intensity": null, "raman_active": true, "kinetic_energy": "O 65%, Br 34%", "motion": "shifts BrO₄ groups"}, {"frequency_cm-1": 53, "symmetry": "Ag", "relative_intensity": null, "raman_active": true, "kinetic_energy": "Br 51%, O 46%", "motion": "shifts BrO₄ groups"}, {"frequency_cm-1": 56, "symmetry": "Bu (⊥ b)", "relative_intensity": 0, "raman_active": false, "kinetic_energy": "O 74%, Br 25%"}, {"frequency_cm-1": 66, "symmetry": "Bg", "relative_intensity": null, "raman_active": true, "kinetic_energy": "Br 51%, O 47%", "motion": "shifts BrO₄ groups"}, {"frequency_cm-1": 67, "symmetry": "Ag", "relative_intensity": null, "raman_active": true, "kinetic_energy": "O 57%, Br 42%", "motion": "shifts BrO₄ groups"}, {"frequency_cm-1": 85, "symmetry": "Au (∥ b)", "relative_intensity": 0, "raman_active": false, "kinetic_energy": "Br 53%, O 45%", "motion": "shifts BrO₄ groups"}, {"frequency_cm-1": 90, "symmetry": "Bu (⊥ b)", "relative_intensity": 0, "raman_active": false, "kinetic_energy": "O 84%", "motion": "turns BrO₄ groups"}, {"frequency_cm-1": 90, "symmetry": "Au (∥ b)", "relative_intensity": 0, "raman_active": false, "kinetic_energy": "O 88%", "motion": "turns BrO₄ groups"}, {"frequency_cm-1": 92, "symmetry": "Ag", "relative_intensity": null, "raman_active": true, "kinetic_energy": "Br 50%, O 49%", "motion": "shifts BrO₄ groups"}, {"frequency_cm-1": 99, "symmetry": "Bg", "relative_intensity": null, "raman_active": true, "kinetic_energy": "O 52%, Br 47%", "motion": "shifts BrO₄ groups"}, {"frequency_cm-1": 102, "symmetry": "Ag", "relative_intensity": null, "raman_active": true, "kinetic_energy": "O 85%", "motion": "turns BrO₄ groups"}, {"frequency_cm-1": 103, "symmetry": "Au (∥ b)", "relative_intensity": 0, "raman_active": false, "kinetic_energy": "O 58%, Br 39%", "motion": "shifts BrO₄ groups"}, {"frequency_cm-1": 105, "symmetry": "Bg", "relative_intensity": null, "raman_active": true, "kinetic_energy": "O 81%, Br 18%", "motion": "turns BrO₄ groups"}, {"frequency_cm-1": 109, "symmetry": "Bu (⊥ b)", "relative_intensity": 0, "raman_active": false, "kinetic_energy": "O 72%, Br 21%"}, {"frequency_cm-1": 121, "symmetry": "Au (∥ b)", "relative_intensity": 0, "raman_active": false, "kinetic_energy": "O 85%", "motion": "turns BrO₄ groups"}, {"frequency_cm-1": 122, "symmetry": "Bg", "relative_intensity": null, "raman_active": true, "kinetic_energy": "O 81%, Br 18%", "motion": "turns BrO₄ groups"}, {"frequency_cm-1": 128, "symmetry": "Bu (⊥ b)", "relative_intensity": 0, "raman_active": false, "kinetic_energy": "O 89%", "motion": "turns BrO₄ groups"}, {"frequency_cm-1": 132, "symmetry": "Ag", "relative_intensity": null, "raman_active": true, "kinetic_energy": "O 95%", "motion": "turns BrO₄ groups"}, {"frequency_cm-1": 158, "symmetry": "Bg", "relative_intensity": null, "raman_active": true, "kinetic_energy": "O 76%", "motion": "shifts H₂O groups"}, {"frequency_cm-1": 159, "symmetry": "Bg", "relative_intensity": null, "raman_active": true, "kinetic_energy": "O 98%", "motion": "turns BrO₄ groups"}, {"frequency_cm-1": 164, "symmetry": "Au (∥ b)", "relative_intensity": 3, "raman_active": false, "kinetic_energy": "O 89%", "motion": "turns BrO₄ groups"}, {"frequency_cm-1": 167, "symmetry": "Ag", "relative_intensity": null, "raman_active": true, "kinetic_energy": "O 94%", "motion": "turns BrO₄ groups"}, {"frequency_cm-1": 179, "symmetry": "Au (∥ b)", "relative_intensity": 3, "raman_active": false, "kinetic_energy": "O 77%", "motion": "shifts H₂O groups"}, {"frequency_cm-1": 179, "symmetry": "Bu (⊥ b)", "relative_intensity": 4, "raman_active": false, "kinetic_energy": "O 67%", "motion": "shifts H₂O groups"}, {"frequency_cm-1": 184, "symmetry": "Ag", "relative_intensity": null, "raman_active": true, "kinetic_energy": "O 76%, H 16%", "motion": "shifts H₂O groups"}, {"frequency_cm-1": 195, "symmetry": "Bu (⊥ b)", "relative_intensity": 1, "raman_active": false, "kinetic_energy": "O 80%"}, {"frequency_cm-1": 203, "symmetry": "Bg", "relative_intensity": null, "raman_active": true, "kinetic_energy": "O 78%, H 21%", "motion": "shifts H₂O groups"}, {"frequency_cm-1": 205, "symmetry": "Bu (⊥ b)", "relative_intensity": 8, "raman_active": false, "kinetic_energy": "O 67%, Li 18%"}, {"frequency_cm-1": 205, "symmetry": "Au (∥ b)", "relative_intensity": 6, "raman_active": false, "kinetic_energy": "O 76%, H 17%", "motion": "shifts H₂O groups"}, {"frequency_cm-1": 216, "symmetry": "Ag", "relative_intensity": null, "raman_active": true, "kinetic_energy": "O 84%", "motion": "shifts H₂O groups"}, {"frequency_cm-1": 218, "symmetry": "Au (∥ b)", "relative_intensity": 0, "raman_active": false, "kinetic_energy": "O 57%, Li 33%", "motion": "shifts H₂O groups"}, {"frequency_cm-1": 223, "symmetry": "Bu (⊥ b)", "relative_intensity": 22, "raman_active": false, "kinetic_energy": "Li 67%, O 20%"}, {"frequency_cm-1": 229, "symmetry": "Bg", "relative_intensity": null, "raman_active": true, "kinetic_energy": "O 81%", "motion": "shifts H₂O groups"}, {"frequency_cm-1": 232, "symmetry": "Au (∥ b)", "relative_intensity": 2, "raman_active": false, "kinetic_energy": "Li 54%, O 41%"}, {"frequency_cm-1": 241, "symmetry": "Ag", "relative_intensity": null, "raman_active": true, "kinetic_energy": "O 87%", "motion": "shifts H₂O groups"}, {"frequency_cm-1": 246, "symmetry": "Au (∥ b)", "relative_intensity": 8, "raman_active": false, "kinetic_energy": "Li 82%"}, {"frequency_cm-1": 250, "symmetry": "Ag", "relative_intensity": null, "raman_active": true, "kinetic_energy": "Li 74%, O 20%"}, {"frequency_cm-1": 255, "symmetry": "Bu (⊥ b)", "relative_intensity": 13, "raman_active": false, "kinetic_energy": "Li 83%"}, {"frequency_cm-1": 267, "symmetry": "Bg", "relative_intensity": null, "raman_active": true, "kinetic_energy": "Li 75%, O 20%"}, {"frequency_cm-1": 278, "symmetry": "Au (∥ b)", "relative_intensity": 28, "raman_active": false, "kinetic_energy": "Li 78%, O 17%"}, {"frequency_cm-1": 290, "symmetry": "Bu (⊥ b)", "relative_intensity": 11, "raman_active": false, "kinetic_energy": "Li 86%"}, {"frequency_cm-1": 316, "symmetry": "Bu (⊥ b)", "relative_intensity": 12, "raman_active": false, "kinetic_energy": "O 71%, Li 28%", "motion": "bends BrO₄ groups"}, {"frequency_cm-1": 316, "symmetry": "Au (∥ b)", "relative_intensity": 0, "raman_active": false, "kinetic_energy": "O 95%", "motion": "bends BrO₄ groups"}, {"frequency_cm-1": 316, "symmetry": "Ag", "relative_intensity": null, "raman_active": true, "kinetic_energy": "O 99%", "motion": "bends BrO₄ groups"}, {"frequency_cm-1": 324, "symmetry": "Bg", "relative_intensity": null, "raman_active": true, "kinetic_energy": "O 92%", "motion": "bends BrO₄ groups"}, {"frequency_cm-1": 329, "symmetry": "Bu (⊥ b)", "relative_intensity": 16, "raman_active": false, "kinetic_energy": "O 52%, Li 47%"}, {"frequency_cm-1": 334, "symmetry": "Bg", "relative_intensity": null, "raman_active": true, "kinetic_energy": "Li 62%, O 33%"}, {"frequency_cm-1": 355, "symmetry": "Bg", "relative_intensity": null, "raman_active": true, "kinetic_energy": "O 96%", "motion": "bends BrO₄ groups"}, {"frequency_cm-1": 355, "symmetry": "Bu (⊥ b)", "relative_intensity": 7, "raman_active": false, "kinetic_energy": "O 87%", "motion": "bends BrO₄ groups"}, {"frequency_cm-1": 356, "symmetry": "Ag", "relative_intensity": null, "raman_active": true, "kinetic_energy": "O 91%", "motion": "bends BrO₄ groups"}, {"frequency_cm-1": 357, "symmetry": "Au (∥ b)", "relative_intensity": 1, "raman_active": false, "kinetic_energy": "O 87%", "motion": "bends BrO₄ groups"}, {"frequency_cm-1": 384, "symmetry": "Bu (⊥ b)", "relative_intensity": 12, "raman_active": false, "kinetic_energy": "O 71%, Br 21%", "motion": "bends BrO₄ groups"}, {"frequency_cm-1": 387, "symmetry": "Au (∥ b)", "relative_intensity": 0, "raman_active": false, "kinetic_energy": "Li 55%, O 36%"}, {"frequency_cm-1": 388, "symmetry": "Bg", "relative_intensity": null, "raman_active": true, "kinetic_energy": "O 74%, Br 22%", "motion": "bends BrO₄ groups"}, {"frequency_cm-1": 389, "symmetry": "Ag", "relative_intensity": null, "raman_active": true, "kinetic_energy": "O 65%, Br 18%, H 16%", "motion": "bends BrO₄ groups"}, {"frequency_cm-1": 391, "symmetry": "Au (∥ b)", "relative_intensity": 19, "raman_active": false, "kinetic_energy": "O 70%, Br 20%", "motion": "bends BrO₄ groups"}, {"frequency_cm-1": 406, "symmetry": "Bu (⊥ b)", "relative_intensity": 4, "raman_active": false, "kinetic_energy": "Li 50%, O 39%"}, {"frequency_cm-1": 413, "symmetry": "Bg", "relative_intensity": null, "raman_active": true, "kinetic_energy": "O 70%, Br 15%", "motion": "bends BrO₄ groups"}, {"frequency_cm-1": 418, "symmetry": "Ag", "relative_intensity": null, "raman_active": true, "kinetic_energy": "O 76%, Br 16%", "motion": "bends BrO₄ groups"}, {"frequency_cm-1": 420, "symmetry": "Ag", "relative_intensity": null, "raman_active": true, "kinetic_energy": "O 78%, Br 19%", "motion": "bends BrO₄ groups"}, {"frequency_cm-1": 422, "symmetry": "Bu (⊥ b)", "relative_intensity": 35, "raman_active": false, "kinetic_energy": "O 66%, Br 16%", "motion": "bends BrO₄ groups"}, {"frequency_cm-1": 431, "symmetry": "Bu (⊥ b)", "relative_intensity": 13, "raman_active": false, "kinetic_energy": "O 55%, Li 32%", "motion": "bends BrO₄ groups"}, {"frequency_cm-1": 434, "symmetry": "Au (∥ b)", "relative_intensity": 13, "raman_active": false, "kinetic_energy": "O 63%, Li 20%", "motion": "bends BrO₄ groups"}, {"frequency_cm-1": 440, "symmetry": "Au (∥ b)", "relative_intensity": 0, "raman_active": false, "kinetic_energy": "O 71%", "motion": "bends BrO₄ groups"}, {"frequency_cm-1": 451, "symmetry": "Bg", "relative_intensity": null, "raman_active": true, "kinetic_energy": "O 66%", "motion": "bends BrO₄ groups"}, {"frequency_cm-1": 485, "symmetry": "Ag", "relative_intensity": null, "raman_active": true, "kinetic_energy": "H 55%, O 39%", "motion": "turns H₂O groups"}, {"frequency_cm-1": 493, "symmetry": "Bg", "relative_intensity": null, "raman_active": true, "kinetic_energy": "H 53%, O 34%", "motion": "turns H₂O groups"}, {"frequency_cm-1": 494, "symmetry": "Au (∥ b)", "relative_intensity": 17, "raman_active": false, "kinetic_energy": "H 66%, O 27%", "motion": "turns H₂O groups"}, {"frequency_cm-1": 497, "symmetry": "Bu (⊥ b)", "relative_intensity": 28, "raman_active": false, "kinetic_energy": "H 63%, O 29%", "motion": "turns H₂O groups"}, {"frequency_cm-1": 690, "symmetry": "Au (∥ b)", "relative_intensity": 3, "raman_active": false, "kinetic_energy": "H 90%", "motion": "turns H₂O groups"}, {"frequency_cm-1": 693, "symmetry": "Bu (⊥ b)", "relative_intensity": 70, "raman_active": false, "kinetic_energy": "H 86%", "motion": "turns H₂O groups"}, {"frequency_cm-1": 701, "symmetry": "Bg", "relative_intensity": null, "raman_active": true, "kinetic_energy": "H 95%", "motion": "turns H₂O groups"}, {"frequency_cm-1": 704, "symmetry": "Ag", "relative_intensity": null, "raman_active": true, "kinetic_energy": "H 90%", "motion": "turns H₂O groups"}, {"frequency_cm-1": 722, "symmetry": "Bu (⊥ b)", "relative_intensity": 28, "raman_active": false, "kinetic_energy": "H 89%", "motion": "turns H₂O groups"}, {"frequency_cm-1": 755, "symmetry": "Ag", "relative_intensity": null, "raman_active": true, "kinetic_energy": "H 93%", "motion": "turns H₂O groups"}, {"frequency_cm-1": 759, "symmetry": "Au (∥ b)", "relative_intensity": 29, "raman_active": false, "kinetic_energy": "H 84%", "motion": "turns H₂O groups"}, {"frequency_cm-1": 762, "symmetry": "Bg", "relative_intensity": null, "raman_active": true, "kinetic_energy": "H 92%", "motion": "turns H₂O groups"}, {"frequency_cm-1": 823, "symmetry": "Ag", "relative_intensity": null, "raman_active": true, "kinetic_energy": "O 99%", "motion": "stretches Br–O symmetrically"}, {"frequency_cm-1": 824, "symmetry": "Au (∥ b)", "relative_intensity": 1, "raman_active": false, "kinetic_energy": "O 98%", "motion": "stretches Br–O symmetrically"}, {"frequency_cm-1": 824, "symmetry": "Bg", "relative_intensity": null, "raman_active": true, "kinetic_energy": "O 98%", "motion": "stretches Br–O symmetrically"}, {"frequency_cm-1": 824, "symmetry": "Bu (⊥ b)", "relative_intensity": 1, "raman_active": false, "kinetic_energy": "O 98%", "motion": "stretches Br–O symmetrically"}, {"frequency_cm-1": 869, "symmetry": "Ag", "relative_intensity": null, "raman_active": true, "kinetic_energy": "O 77%, Br 22%", "motion": "stretches Br–O antisymmetrically"}, {"frequency_cm-1": 869, "symmetry": "Bg", "relative_intensity": null, "raman_active": true, "kinetic_energy": "O 77%, Br 22%", "motion": "stretches Br–O antisymmetrically"}, {"frequency_cm-1": 871, "symmetry": "Au (∥ b)", "relative_intensity": 8, "raman_active": false, "kinetic_energy": "O 76%, Br 22%", "motion": "stretches Br–O antisymmetrically"}, {"frequency_cm-1": 874, "symmetry": "Bu (⊥ b)", "relative_intensity": 6, "raman_active": false, "kinetic_energy": "O 74%, Br 22%", "motion": "stretches Br–O antisymmetrically"}, {"frequency_cm-1": 883, "symmetry": "Bu (⊥ b)", "relative_intensity": 35, "raman_active": false, "kinetic_energy": "O 76%, Br 22%", "motion": "stretches Br–O antisymmetrically"}, {"frequency_cm-1": 884, "symmetry": "Ag", "relative_intensity": null, "raman_active": true, "kinetic_energy": "O 75%, Br 22%", "motion": "stretches Br–O antisymmetrically"}, {"frequency_cm-1": 896, "symmetry": "Bu (⊥ b)", "relative_intensity": 40, "raman_active": false, "kinetic_energy": "O 77%, Br 22%", "motion": "stretches Br–O antisymmetrically"}, {"frequency_cm-1": 896, "symmetry": "Au (∥ b)", "relative_intensity": 25, "raman_active": false, "kinetic_energy": "O 73%, Br 22%", "motion": "stretches Br–O antisymmetrically"}, {"frequency_cm-1": 901, "symmetry": "Bg", "relative_intensity": null, "raman_active": true, "kinetic_energy": "O 76%, Br 22%", "motion": "stretches Br–O antisymmetrically"}, {"frequency_cm-1": 910, "symmetry": "Au (∥ b)", "relative_intensity": 10, "raman_active": false, "kinetic_energy": "O 75%, Br 23%", "motion": "stretches Br–O antisymmetrically"}, {"frequency_cm-1": 916, "symmetry": "Bg", "relative_intensity": null, "raman_active": true, "kinetic_energy": "O 76%, Br 24%", "motion": "stretches Br–O antisymmetrically"}, {"frequency_cm-1": 917, "symmetry": "Ag", "relative_intensity": null, "raman_active": true, "kinetic_energy": "O 74%, Br 23%", "motion": "stretches Br–O antisymmetrically"}, {"frequency_cm-1": 1622, "symmetry": "Bg", "relative_intensity": null, "raman_active": true, "kinetic_energy": "H 93%", "motion": "bends H₂O groups"}, {"frequency_cm-1": 1623, "symmetry": "Ag", "relative_intensity": null, "raman_active": true, "kinetic_energy": "H 93%", "motion": "bends H₂O groups"}, {"frequency_cm-1": 1633, "symmetry": "Bu (⊥ b)", "relative_intensity": 13, "raman_active": false, "kinetic_energy": "H 93%", "motion": "bends H₂O groups"}, {"frequency_cm-1": 1633, "symmetry": "Au (∥ b)", "relative_intensity": 16, "raman_active": false, "kinetic_energy": "H 93%", "motion": "bends H₂O groups"}, {"frequency_cm-1": 3597, "symmetry": "Ag", "relative_intensity": null, "raman_active": true, "kinetic_energy": "H 96%", "motion": "stretches O–H symmetrically"}, {"frequency_cm-1": 3598, "symmetry": "Bg", "relative_intensity": null, "raman_active": true, "kinetic_energy": "H 96%", "motion": "stretches O–H symmetrically"}, {"frequency_cm-1": 3604, "symmetry": "Bu (⊥ b)", "relative_intensity": 33, "raman_active": false, "kinetic_energy": "H 96%", "motion": "stretches O–H symmetrically"}, {"frequency_cm-1": 3605, "symmetry": "Au (∥ b)", "relative_intensity": 3, "raman_active": false, "kinetic_energy": "H 96%", "motion": "stretches O–H symmetrically"}, {"frequency_cm-1": 3654, "symmetry": "Bu (⊥ b)", "relative_intensity": 100, "raman_active": false, "kinetic_energy": "H 93%", "motion": "stretches O–H antisymmetrically"}, {"frequency_cm-1": 3657, "symmetry": "Ag", "relative_intensity": null, "raman_active": true, "kinetic_energy": "H 93%", "motion": "stretches O–H antisymmetrically"}, {"frequency_cm-1": 3663, "symmetry": "Bg", "relative_intensity": null, "raman_active": true, "kinetic_energy": "H 93%", "motion": "stretches O–H antisymmetrically"}, {"frequency_cm-1": 3664, "symmetry": "Au (∥ b)", "relative_intensity": 97, "raman_active": false, "kinetic_energy": "H 93%", "motion": "stretches O–H antisymmetrically"}]}, "ground_state": {"method": "r²SCAN", "program": "dft", "energy_above_hull_meV_per_atom": 171, "magnetic_order": "none"}, "notes_on_the_results": {"notes": ["The second strongest line, at 3664 cm⁻¹, is 97% as strong as the strongest, so a small error could make them change places.", "The Born charges, as means over directions and each element's atoms, are 1.23 for Li, 0.55 for H, 3.03 for Br and −1.07 for O. A line's dipole needn't follow from the mean Born charges, since their principal values run from 0.93 to 1.49 for Li, from 0.30 to 0.92 for H and from −1.68 to −0.70 for O.", "The remaining notes are on the crystal's structure and ground state.", "Learned potentials relaxed some other structures of this formula and put them higher, and DFT didn't calculate them, so one may still be lower."]}, "run_times": {"this_property": ["r²SCAN DFPT Γ-point phonons, permittivity and Born charges with their ground state (36 atoms, 30 k-points, further k-points of its own for the field's response): 85 s on 16 vCPUs (Intel Xeon)."]}}